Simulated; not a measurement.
{"material": "amorphous Ge₄₇In₁₃Te₄₀", "family": "selector and phase-change alloys", "design": {"base": "Ge", "second": "In", "second_percent": 13, "third": "Te", "third_percent": 40, "fourth": null, "fourth_percent": 0}, "nominal_atomic_percent": {"Ge": 47.0, "In": 13.0, "Te": 40.0}, "method": "One cell of this glass, which learned potentials quenched from the melt and DFT then relaxed. One cell's values scatter about the glass's. The melts were cooled under a load, which was chosen to bring six trial glasses near their measured densities. So fast a quench leaves more disorder than a real glass has, and the composition may really crystallise or unmix. VASP then calculated the cells in r²SCAN+rVV10 at one k-point, without spin. A cell counts as relaxed if no force is over 0.15 eV/Å. A learned potential proposes how the ions follow a strain or a field, and directions in which it slides are pinned. That can leave one cell's modulus a fifth too high. The moduli are Voigt's averages, an upper bound. Neighbours are counted within 0.4 Å of the sum of their covalent radii but not across four-membered rings, and their means are over the atoms. The mean bond length averages each kind of bond's median. The formation energy is from the elements' crystals and molecules, whose runs had their own cutoff and k-meshes, with no correction. The electrons' responses are plain r²SCAN's. The spectrum is of independent electrons on a finer mesh, with the empty bands raised by HSE06's shift. Tauc's line is fitted where α is 100,000 to 400,000 per cm. The index is at 1550 nm, from that spectrum alone. The index leaves out the defects' absorption, below the Tauc gap or under 0.25 eV in r²SCAN. A nearly gapless cell's index can be a fifth from the others'.", "check_against_measurements": {"summary": "Against measurements on chalcogenide films and glasses, this method's mean error, and its root-mean-square error in a change, were: density 3% low and 4% (32 cases, and 1 with no value); Young's modulus 14% low and 20% (32 cases); index 7% high and 11% (18 cases); dielectric constant κ 4% high and 24% (8 cases, and 2 with no value); Tauc gap 22% low and 29% (27 cases). Over amorphous materials of all sorts, they were 1% high and 2% for 50 bond lengths, and 1% high and 13% for 53 coordination numbers. Between like materials the Tauc gap did no better than predicting no change. There were too few cases to judge dielectric constant κ. No formation energy or thermal conductivity was compared.", "properties": {"density": {"bar": "met", "least_change_taken_as_resolved": "10%"}, "Young's modulus": {"bar": "missed, with an error in a change of 20%, against a bar of 13% and 44% for predicting no change", "least_change_taken_as_resolved": "22%"}, "refractive index": {"bar": "missed, with an error in a change of 11%, against a bar of 3.5% and 22% for predicting no change", "least_change_taken_as_resolved": "13%"}, "mean bond length": {"bar": "missed, with an error in a change of 2.7% among films, against a bar of 2% and 22% for predicting no change", "least_change_taken_as_resolved": "4%"}, "mean coordination number": {"bar": "missed, with an error in a change of 13% (15% among films), against a bar of 10% and 69% for predicting no change", "least_change_taken_as_resolved": "17%"}}, "failed": {"Tauc gap, between like materials": "an error in a change of 29%, against a bar of 9% and 24% for predicting no change"}}, "atoms_in_the_cell": {"Ge": 46, "In": 12, "Te": 39}, "density_g_per_cm3": 5.665, "youngs_modulus_gpa": 36.692, "mean_coordination": 3.32, "mean_bond_length_angstrom": 2.69, "formation_energy_ev_per_atom": 0.008, "refractive_index": 4.75, "bulk_modulus_gpa": 28.148, "shear_modulus_gpa": 14.302, "hse06_gap_between_levels_at_gamma_ev": 0.543, "failures": ["It gave no response to a field. Its gap in r²SCAN is under 0.25 eV, which is too narrow for a finite field."], "structure_from_the_learned_potential": {"cubic_cell_side_angstrom": 14.162, "positions_angstrom": {"Ge": [[5.795, 3.274, 10.735], [1.218, 7.034, 9.589], [5.804, 7.932, 6.438], [11.219, 2.888, 12.622], [3.811, 1.787, 11.298], [10.285, 1.294, 0.142], [7.337, 8.834, 8.208], [4.741, 6.162, 7.855], [0.83, 6.485, 5.909], [1.821, 3.488, 6.941], [1.426, 8.899, 5.796], [3.857, 9.486, 6.424], [5.58, 3.877, 8.327], [7.819, 1.846, 10.768], [12.659, 6.45, 6.909], [2.707, 7.071, 11.717], [8.967, 11.867, 10.718], [6.815, 13.525, 13.706], [12.335, 0.105, 4.312], [13.859, 10.11, 4.286], [0.195, 3.139, 9.518], [8.01, 12.37, 5.05], [6.219, 1.637, 2.907], [9.8, 0.15, 4.955], [10.363, 11.962, 2.623], [11.887, 14.098, 1.719], [5.663, 13.122, 5.584], [6.201, 7.077, 4.123], [1.526, 5.678, 1.194], [4.774, 1.154, 4.877], [14.07, 10.86, 1.855], [7.198, 13.63, 10.041], [8.493, 1.973, 3.85], [7.11, 9.406, 12.627], [4.877, 3.386, 1.523], [2.961, 9.53, 12.882], [1.514, 9.339, 0.73], [8.094, 1.346, 13.164], [7.761, 3.997, 5.027], [6.336, 5.452, 11.974], [9.922, 3.212, 10.475], [9.971, 2.772, 2.08], [5.589, 13.073, 8.084], [11.763, 12.6, 8.435], [2.307, 5.838, 7.723], [4.099, 2.47, 6.915]], "In": [[10.238, 8.91, 4.987], [9.32, 5.204, 1.29], [10.57, 10.162, 9.066], [12.709, 11.554, 12.681], [1.139, 12.671, 5.03], [3.242, 13.103, 1.468], [1.527, 11.433, 9.221], [1.223, 3.576, 13.593], [11.735, 2.673, 8.469], [13.773, 2.246, 5.699], [10.306, 7.185, 12.459], [5.069, 7.869, 1.815]], "Te": [[3.488, 1.683, 14.066], [0.152, 7.411, 13.795], [5.235, 4.629, 4.545], [5.189, 10.226, 0.174], [11.517, 4.205, 5.991], [4.167, 11.263, 4.521], [2.457, 8.299, 2.937], [5.037, 7.357, 10.234], [8.064, 3.706, 7.555], [10.01, 0.346, 7.632], [0.121, 9.184, 8.2], [3.44, 0.488, 8.494], [3.993, 5.945, 14.134], [6.36, 13.258, 2.118], [8.119, 11.308, 7.474], [11.684, 10.201, 0.982], [0.098, 13.341, 0.858], [12.517, 7.762, 3.796], [8.65, 11.608, 13.419], [9.824, 7.827, 7.57], [11.702, 11.49, 5.121], [13.135, 5.607, 9.67], [1.493, 4.498, 4.37], [5.151, 13.146, 11.718], [12.07, 9.018, 11.227], [8.749, 6.296, 4.056], [4.303, 10.793, 8.759], [0.069, 13.576, 8.108], [1.479, 11.727, 12.018], [2.435, 4.243, 10.961], [8.144, 10.179, 3.499], [11.138, 13.455, 10.987], [12.564, 2.453, 2.511], [7.126, 3.642, 14.135], [11.814, 5.18, 13.81], [13.59, 1.914, 11.975], [8.792, 5.666, 10.606], [2.447, 0.913, 3.74], [8.486, 7.896, 0.374]]}}, "structure_relaxed_by_dft": {"cubic_cell_side_angstrom": 14.165, "positions_angstrom": {"Ge": [[5.747, 3.273, 10.66], [0.995, 7.07, 9.557], [5.767, 7.932, 6.459], [11.203, 2.868, 12.608], [3.708, 1.822, 11.136], [10.319, 1.17, 0.042], [7.356, 8.767, 8.269], [4.629, 6.179, 7.869], [0.863, 6.389, 5.747], [1.753, 3.496, 6.742], [1.357, 8.929, 5.71], [3.796, 9.489, 6.414], [5.524, 3.891, 8.256], [7.755, 1.831, 10.749], [12.637, 6.482, 6.511], [2.608, 7.12, 11.701], [8.93, 11.913, 10.69], [6.932, 13.498, 13.686], [12.357, 0.16, 4.325], [0.355, 11.044, 4.697], [0.065, 3.042, 9.576], [8.095, 12.363, 5.13], [6.202, 1.594, 2.747], [9.8, 0.161, 4.902], [10.467, 11.896, 2.738], [12.017, 14.032, 1.755], [5.749, 13.195, 5.623], [6.267, 7.113, 4.087], [1.534, 5.651, 1.135], [4.816, 1.187, 4.776], [0.089, 10.975, 2.171], [7.098, 13.633, 10.095], [8.46, 1.916, 3.723], [7.274, 9.233, 12.639], [4.836, 3.392, 1.381], [2.801, 9.518, 12.957], [1.573, 9.385, 0.962], [8.11, 1.416, 13.151], [7.687, 3.967, 4.899], [6.304, 5.475, 11.874], [9.891, 3.164, 10.453], [9.995, 2.671, 1.987], [5.531, 13.035, 8.129], [11.585, 12.648, 8.418], [2.194, 5.837, 7.747], [4.071, 2.531, 6.751]], "In": [[10.467, 8.937, 5.101], [9.403, 5.158, 1.336], [10.637, 10.161, 9.262], [12.275, 11.935, 13.111], [1.758, 13.161, 5.771], [3.408, 12.904, 1.127], [1.29, 11.304, 9.406], [1.138, 3.709, 13.384], [11.678, 2.638, 8.429], [13.705, 2.316, 5.566], [10.388, 7.134, 12.366], [5.165, 7.773, 1.692]], "Te": [[3.321, 1.667, 13.923], [0.126, 7.507, 13.968], [5.188, 4.655, 4.377], [5.233, 10.122, 0.046], [11.419, 4.105, 5.946], [4.188, 11.359, 4.582], [2.62, 8.148, 3.003], [4.952, 7.423, 10.218], [7.992, 3.698, 7.436], [9.862, 0.392, 7.529], [14.072, 9.165, 8.076], [3.279, 0.482, 8.265], [3.971, 5.874, 14.016], [6.413, 13.182, 2.063], [8.051, 11.254, 7.53], [11.895, 10.03, 1.48], [0.332, 13.363, 1.114], [12.497, 7.42, 3.933], [8.766, 11.541, 13.415], [9.905, 7.844, 7.692], [11.933, 11.511, 5.27], [13.012, 5.524, 9.819], [1.522, 4.4, 4.121], [5.159, 12.979, 11.831], [12.12, 9.161, 11.48], [8.829, 6.244, 4.073], [4.125, 10.768, 8.75], [14.071, 13.609, 8.299], [1.411, 11.722, 12.182], [2.401, 4.22, 10.737], [8.281, 10.152, 3.633], [10.896, 13.713, 10.801], [12.599, 2.472, 2.487], [7.135, 3.731, 14.078], [11.85, 5.151, 13.781], [13.562, 1.804, 12.005], [8.801, 5.652, 10.543], [2.5, 0.761, 3.602], [8.704, 7.894, 0.437]]}}, "run_times": ["melt and quench on a learned NEP in LAMMPS, and an anneal on PET-MAD-S 1.6, 6 runs (97 to 103 atoms): 1,069 to 1,330 s each on 4 vCPUs (AMD EPYC).", "r²SCAN+rVV10 relaxation in VASP, 6 runs (97 to 103 atoms): 440 to 2,331 s each on 16 vCPUs (AMD EPYC, Intel Xeon).", "r²SCAN response to a field in VASP, 3 runs (97 to 103 atoms): 3,294 to 4,899 s each on 16 vCPUs (AMD EPYC).", "r²SCAN+rVV10 force constants in VASP, 3 runs (97 to 103 atoms): 457 to 509 s each on 16 vCPUs (AMD EPYC, Intel Xeon).", "r²SCAN+rVV10 elastic constants in VASP, 6 runs (97 to 103 atoms): 763 to 2,079 s each on 16 vCPUs (AMD EPYC, Intel Xeon).", "HSE06 levels in VASP, 4 runs (97 to 103 atoms): 139 to 281 s each on 16 vCPUs (AMD EPYC, Intel Xeon).", "r²SCAN optical spectrum in VASP, 4 runs (97 to 103 atoms): 419 to 649 s each on 16 vCPUs (AMD EPYC, Intel Xeon).", "r²SCAN response to a field in VASP, with no result: 65 s on 16 vCPUs (Intel Xeon)."]}